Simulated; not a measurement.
{"formula": "RhAu2Zn8", "space_group": "C2/m", "property": "relaxed structure and formation energy", "method": {"name": "r²SCAN", "program": "dft", "known_error": "On alloys and other crystals with few anions or none in our tests, it missed measured formation enthalpies by 0.05 eV per atom and volumes by 1.5% on average. Its competing phases and elements may have used any of our builds. Put on one zero, their energies agreed within 0.13 meV per atom in nine of ten, but about one magnetic run in fifty ended in another state."}, "notes": ["A learned potential took the relaxation's first steps, and DFT finished it. No distortion of lower symmetry was looked for, except any that an order of spins or orbitals brings, so the crystal may be unstable against one.", "The values with spin–orbit coupling rest on a further run, with no atom moved. All the others leave it out.", "The hull is built from a list of measured and predicted phases of these elements, in the same method. Most of those were relaxed by a learned potential and then loosely by DFT, which in a few left the potential's cell as it was.", "In our tests the cohesive energies of 22 transition metals missed by 0.4 eV per atom on average, and a compound carries its elements' errors in proportion.", "The states at the Fermi level are averaged over about 0.1 eV.", "A label such as Zn1 counts that element's sites, in the structure's order.", "The formation energy is relative to fcc Rh, fcc Au and hcp Zn.", "Our list of phases has no other structure of this formula, so none was compared."], "values": {"formation_energy_eV_per_atom": -0.195, "energy_above_hull_meV_per_atom": 65, "cohesive_energy_eV_per_atom": 2.38, "band_gap_eV": 0.0, "states_at_fermi_level_per_eV_per_atom": 0.3, "unenhanced_sommerfeld_coefficient_mJ_per_K2_per_mol_of_atoms": 0.71, "density_g_per_cm3": 10.02, "volume_Å3_per_atom": 15.36, "magnetic_order": "none", "formation_energy_with_spin_orbit_eV_per_atom": -0.2, "band_gap_with_spin_orbit_eV": 0.0, "states_at_fermi_level_with_spin_orbit_per_eV_per_atom": 0.3, "dimensions_of_bonding": 3, "is_polar": false, "nearest_neighbours_Å": {"Zn–Zn": 2.54, "Rh–Zn": 2.55, "Au–Zn": 2.66}, "neighbours": {"Rh": "10 Zn at 2.55 to 2.64 Å", "Au": "11 Zn at 2.66 to 3.04 Å", "Zn1": "6 Zn at 2.54 to 3.02 Å, 2 Rh at 2.57 and 2.63 Å and 2 Au at 2.77 Å", "Zn2": "8 Zn at 2.60 to 2.84 Å, 1 Rh at 2.64 Å and 3 Au (2 at 2.74 and 1 at 3.04 Å) [anticuboctahedron]", "Zn3": "4 Au (2 at 2.66 and 2 at 2.67 Å) and 8 Zn at 2.70 to 3.06 Å [anticuboctahedron]", "Zn4": "2 Rh at 2.55 Å, 6 Zn (3 at 2.66, 2 at 2.77 and 1 at 3.06 Å) and 2 Au at 2.79 and 2.84 Å"}, "shortest_distances_of_other_pairs_Å": {"Au–Au": 3.88}, "lowest_mixture_of_other_formulas": [{"formula": "AuZn3", "space_group": "Pm-3n", "share_of_atoms": 0.485, "formation_energy_eV_per_atom": -0.18, "structure_is_from": "the Materials Project"}, {"formula": "RhZn3", "space_group": "I4/mmm", "share_of_atoms": 0.364, "formation_energy_eV_per_atom": -0.386, "structure_is_from": "Alexandria"}, {"formula": "Au2Zn3", "space_group": "Cmcm", "share_of_atoms": 0.151, "formation_energy_eV_per_atom": -0.211, "structure_is_from": "Alexandria"}], "energy_above_that_mixture_meV_per_atom": 65}, "structure": {"cell": {"a": 17.538, "b": 4.35, "c": 4.531, "beta": 102.12}, "sites": [["Rh", "2a", 0, 0, 0], ["Au", "4i", 0.3312, 0, 0.2421], ["Zn", "4i", 0.0742, 0, 0.5534], ["Zn", "4i", 0.1537, 0, 0.1074], ["Zn", "4i", 0.2501, 0, 0.6766], ["Zn", "4i", 0.4286, 0, 0.8286]], "relaxed_in": "r²SCAN", "before_relaxation": {"source": "a calculated one from the Alexandria database", "space_group": "C2/m", "cell": {"a": 17.074, "b": 4.396, "c": 4.777, "beta": 102.3}, "sites": [["Rh", "2a", 0, 0, 0], ["Au", "4i", 0.3309, 0, 0.2238], ["Zn", "4i", 0.0753, 0, 0.5517], ["Zn", "4i", 0.1569, 0, 0.1013], ["Zn", "4i", 0.2532, 0, 0.6629], ["Zn", "4i", 0.4285, 0, 0.8041]]}}, "notes_on_the_results": {"notes": ["No lower state came from starting with parallel or opposed spins."]}, "run_times": {"relaxation_and_ground_state": ["The learned potential PET-MAD, first guess at the structure, which DFT may not use (11 atoms): 17 s on 4 vCPUs (AMD EPYC).", "r²SCAN single point, 3 runs (11 atoms): from 13 s (200 k-points, light settings) to 21 s (60 k-points, spin-polarised) on 4 vCPUs (AMD EPYC), summing to 49 s.", "r²SCAN single point, 8 runs: from 8 s (11 atoms, 192 k-points, spin-polarised, light settings) to 27 s (22 atoms, 100 k-points, spin-polarised, light settings) on 16 vCPUs (AMD EPYC), summing to 2.1 min.", "r²SCAN relaxation, 2 runs (11 atoms): 21 s (512 k-points, 5 steps) and 24 s (243 k-points, 9 steps) on 16 vCPUs (AMD EPYC).", "r²SCAN single point with band energies (11 atoms, 280 k-points, bands at 368 k-points): 15 s on 16 vCPUs (AMD EPYC).", "r²SCAN single point with density of states (11 atoms, 140 k-points, 1,120-point k-mesh for the density of states): 13 s on 16 vCPUs (AMD EPYC).", "r²SCAN+SOC single point with density of states (11 atoms, 140 k-points, 1,120-point k-mesh for the density of states): 42 s on 16 vCPUs (AMD EPYC).", "Together these used 69 vCPU-minutes."]}}